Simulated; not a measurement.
{"formula": "InGeO3", "space_group": "P-31m", "property": "point defect", "of": {"defect": "In vacancy"}, "method": {"name": "r²SCAN supercell at one k-point, searched from several starting structures in PBEsol, corrected for its size, and set against HSE06's band edges", "program": "VASP 6.6.1, with our DFT code for the band edges and the permittivity, and pydefect 0.10.1 for the correction", "known_error": "This sort of defect wasn't checked systematically, but donors' levels deeper than 0.1 eV were 0.4 eV from measured ones on average, and anion vacancies' 0.6 eV, and localised holes were up to 0.8 eV too deep; formation energies were 0.5 eV off for Schottky and Frenkel pairs, nearly all in halides, and a like calculation of neutral oxygen vacancies was 0.8 eV off."}, "notes": ["Charges from +3 to −3 were calculated, in a supercell of 80 atoms whose images lie 10.6 Å apart. There, at one mean-value k-point, away from Γ, VASP relaxed 20 defect structures with PBEsol, and then, with r²SCAN, the best at each charge that the defect held. A relaxation stops, often at its first step in the second functional, once it is predicted to gain under 4 meV more in the first or 8 meV in the second, and that gain is counted. One that runs out of steps may have up to 50 meV left. The size correction (after Kumagai and Oba) uses a static permittivity of 7.9 to 10.6 by axis.", "The remaining notes are on the crystal's structure and ground state.", "The gap of an oxide of Zn, Cd, In or tetravalent Sn in r²SCAN is often half the real one."], "caution": "Some of these results are doubtful; see the notes after them.", "values": {"host_band_gap_eV": 2.74, "stable_charges": [0, -1, -3], "further_charges_may_be_stable": true, "transition_levels": [{"charges": "0/-1", "above_valence_band_eV": 1.14, "below_conduction_band_eV": 1.59, "kind": "hole localised at the defect"}, {"charges": "-1/-3", "above_valence_band_eV": 1.47, "below_conduction_band_eV": 1.27}], "formation_energy_with_fermi_level_at_valence_band_top_eV": {"0": 7.41, "-1": 8.55, "-2": 10.48, "-3": 11.49}, "formation_energy_with_fermi_level_in_mid_gap_eV": 7.18, "growth_for_these_energies": {"favours_the_defect": "most", "chemical_potentials_from_elements_at_0_K_eV": {"In": -0.5}, "in_equilibrium_with": ["the phases into which the crystal would decompose, in its place", "elemental Ge", "solid In₂O₃ from the Materials Project", "solid In₂Ge₂O₇ from the Materials Project"]}, "unpaired_electrons": {"0": 1, "-1": 0, "-3": 0}, "capture_of_a_carrier": {"charge_before": 0, "captures": "electron", "zero_phonon_line_eV": 1.59, "relaxation_energy_eV": 1.03, "mean_phonon_energy_meV": 50, "huang_rhys_factor": 20.5, "classical_barrier_to_nonradiative_capture_eV": 0.08, "emission_peak_if_radiative_eV": null, "emission_width_at_300_K_eV": null}}, "structure": {"cell": {"a": 5.316, "c": 5.959}, "sites": [["In", "2c", "1/3", "2/3", 0], ["Ge", "2e", 0, 0, 0.2967], ["O", "6k", 0.317, 0, 0.1973]], "relaxed_in": "r²SCAN", "starting_structure": "a calculated one from the Alexandria database"}, "ground_state": {"method": "r²SCAN", "program": "our DFT code", "energy_above_hull_meV_per_atom": 82, "magnetic_order": "none"}, "notes_on_the_results": {"notes": ["Aligned by the mean electrostatic potential, HSE06's valence-band top lies 0.55 eV below r²SCAN's, and its conduction-band bottom 0.25 eV above r²SCAN's, whose gap is 1.94 eV with the supercell's settings. Unless it is said below, a deep level stays put while those edges move, so its depth changes by that edge's shift.", "At the level (0/−1) the hole is localised on a pair of O that were 3.24 Å apart. Its energy is taken from the orbital that it empties, in the distorted cell with that orbital filled, since r²SCAN would spread it out, and moves with the valence-band top from r²SCAN to HSE06. The level (−1/−3) takes more than one electron at once (negative U), and there the charge −2 lies 0.46 eV higher. It isn't known whether the defect can turn positive, since no starting structure put a second hole into the first one's distortion.", "At a charge of −1, its 6 nearest O (at first 2.16 Å away) move by up to 0.2 Å outwards and 0.2 Å inwards, and two O have formed a bond of 1.45 Å. At a charge of −3, its 6 nearest O (at first 2.16 Å away) move about 0.15 Å outwards. At a charge of 0 the defect has the localised hole. It is shared by two O, which close from 3.24 to 2.48 Å and hold 54% and 30% of its orbital.", "These energies put the crystal 82 meV per atom above its competing phases of other formulas, so it is taken as level with them, which narrows the chemical potentials' range or fixes them.", "At a charge of 0 the defect can capture an electron from the conduction-band bottom, which frees 1.59 eV. The atoms then move, by 3.7 amu^½ Å in mass-weighted distance, and give 1.03 eV to phonons, so the emission peaks at 0.56 eV. Of that relaxation, 0.23 eV is the correction for the cell's size, mostly for the ions' polarisation beyond it. The motion and its forces are only those within the cell. By the forces that set off that motion, the phonons' mean energy is 50 meV, and so the Huang–Rhys factor is 21. That makes the band 0.54 eV wide at half its height in the cold, and 0.62 eV at 300 K. The two states' parabolas cross 0.08 eV up, which is the classical barrier to capture without light. Any error in HSE06's gap passes into these energies. Stiff modes rule the phonons' mean energy, so the Huang–Rhys factor is a lower bound. By these energies so much of what the capture frees goes to phonons that it would hardly give light, so its peak and width are only for information. In our tests in GaN, this method's emission peaks were 0.15 to 0.9 eV too low.", "Two or more of the vacancy's holes can bond the anions around it in many ways, and the search began from few of those. In our tests on cations' vacancies a wider one lowered some states by over 1 eV, and changed the stable charges of 25 of 38, mostly by adding a positive one low in the gap. So at the charges that hold that many holes the energy may be too high, and a stable charge or a level may be missing or wrong. Whether the perfect crystal traps a hole as deeply isn't known.", "O₂ is taken as no richer than at 1000 K and 1 bar, and all else is at 0 K. No growth is in equilibrium with so unstable a crystal. Its own atoms' chemical potentials are on average 0.08 eV higher than those that are used, and one element's may be many times that, which would shift the formation energies, but not the levels.", "The size correction reaches 2.9 eV, so the energy at a charge of −2 and −3 is less sure. HSE06 often makes so wide a gap too narrow, by a few tenths of an eV or, in the widest, by over 2 eV, so levels may lie further from one edge or both than is given, and one just inside the true gap may be missed. The edges' error also passes into the formation energies of charged states, and of those with a shallow or localised carrier."]}, "run_times": {"this_property": ["Our DFT code, r²SCAN single point (10 atoms, 81 k-points): 6 s on 4 vCPUs (AMD EPYC).", "Our DFT code, HSE06 single point with band energies (10 atoms, 81 k-points, bands at 2 k-points): 32 s on 16 vCPUs (AMD EPYC).", "Our DFT code, r²SCAN single point with band energies (10 atoms, 180 k-points, bands at 4 k-points): 7 s on 4 vCPUs (AMD EPYC).", "Our DFT code, r²SCAN DFPT Γ-point phonons, permittivity and Born charges with their ground state (10 atoms, 5×5×5 k-mesh, further k-points of its own for the field's response): 1.7 min on 4 vCPUs (Intel Xeon 6975P-C).", "pydefect, finite-size charge corrections, 36 runs: 2 to 4 s each on 4 vCPUs (AMD EPYC), summing to 1.8 min.", "Its runs, timed or not, include those on the perfect crystal, and any on an element, but not those behind its hull of competing phases."]}}